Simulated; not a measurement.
{"formula": "Sr2Ca4La", "space_group": "P3m1", "property": "orbital make-up of the electronic states", "method": {"name": "r²SCAN, with Löwdin's projections of the states", "program": "our DFT code", "known_error": "In our tests on 61 crystals, our DFT code and VASP agreed within 0.05 eV on a centre and 1 point on a share nine times in ten, but another choice of orbitals often changes a share by 10 to 60% of itself, and typically moves a centre by 0.1 eV, or by 0.3 for an early metal's d and 0.7 for a metal's p."}, "notes": ["Our DFT code projects the states on free atoms' orbitals, made orthogonal by Löwdin's method, and our own script averages over energy, so counts and shares are approximate.", "A shell's centre is the mean energy of the middle 80% of its filled states, over all its element's atoms, and its marks are the means around their 10% and 90% points. Its count includes its share of the bonds, so a formally empty shell has one too.", "Energies are from the Fermi level, and states are counted down to −12 eV, or −17 for La 5d. A shell may have gaps between its marks, so its centre is a mean and needn't be a level. Weight in a distant band can pull a mark far out, and the centre too.", "Densities of states are of both spins, and are converged to about 5%, except beside narrow peaks and in dips. Those at the Fermi level are averaged over about 0.1 eV, so beside a steep edge they take in its tail.", "The rest of the states lies in shells that aren't named, such as most elements' outer s, or in no orbital, as between the atoms. Most metals' empty p shells aren't projected on, so their neighbours' counts and shares take in part of that weight.", "The empty d shells of Sr and Ca are projected on for the shares, and not for the counts.", "The d shells of Sr, Ca and La are wide enough to take in part of the neighbours' states, so their weight in the filled states and at the Fermi level can be too high.", "The f shell of La is empty in the free atom, so its count is mixed in from other states, and its weight in the filled states and at the Fermi level depends much on the projection.", "The remaining notes are on the crystal's structure and ground state.", "r²SCAN can give a metal moments that are too large, or that the real one lacks, and can choose the wrong order."], "structure": {"cell": {"a": 4.026, "c": 23.008}, "sites": [["Sr", "1a", 0, 0, 0], ["Sr", "1a", 0, 0, 0.294], ["Ca", "1b", "1/3", "2/3", 0.146], ["Ca", "1b", "1/3", "2/3", 0.4397], ["Ca", "1c", "2/3", "1/3", 0.5796], ["Ca", "1c", "2/3", "1/3", 0.8509], ["La", "1a", 0, 0, 0.7147]], "relaxed_in": "r²SCAN", "starting_structure": "a calculated one from the Alexandria database"}, "values": {"filled_shells": {"La 5d": {"electrons_per_atom": 2.6, "centre_eV": -0.82, "lower_mark_eV": -1.6, "upper_mark_eV": -0.3}, "La 4f": {"electrons_per_atom": 0.1, "centre_eV": -0.65, "lower_mark_eV": -1.5, "upper_mark_eV": -0.1}}, "states_at_the_fermi_level_per_eV_per_atom": 0.52, "mean_states_per_eV_per_atom_in_ranges_from_the_fermi_level": {"−1.5 to 0 eV": 0.91, "−0.3 to 0 eV": 0.73, "0 to 0.3 eV": 0.7, "0 to 1.5 eV": 1.55}, "shares_at_the_fermi_level_percent": {"Ca 3d": 31, "Sr 4d": 25, "La 5d": 16, "La 4f": 2, "the rest": 27}, "states_at_the_fermi_level_per_eV_per_atom_of_its_element": {"Sr 4d": 0.44, "Ca 3d": 0.28, "La 5d": 0.59, "La 4f": 0.056}}, "ground_state": {"method": "r²SCAN", "program": "our DFT code", "energy_above_hull_meV_per_atom": 26, "magnetic_order": "antiferromagnetic"}, "notes_on_the_results": {"notes": ["Within 1.5 eV of the Fermi level the density of states, per eV and atom and averaged over about 0.1 eV, is highest (3.74) at the upper end of that range. Within 1.5 eV of the Fermi level it is lowest (0.52) at the Fermi level."]}, "run_times": {"this_property": ["Our DFT code, r²SCAN single point with density of states, 2 runs (14 atoms, 300 k-points, 1,083-point k-mesh for the density of states, spin-polarised): 15 min each on 16 vCPUs (AMD EPYC).", "Of these, the runs added for the analysis of the shells (methods run: r²SCAN) used 4.1 vCPU-hours.", "Of these, the runs added for the analysis of the Fermi level (methods run: r²SCAN) used 4.0 vCPU-hours.", "A calculation may also rest on runs that weren't added for it."]}}